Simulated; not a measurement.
{"formula": "Ca3Ag9Ga2", "space_group": "Immm", "property": "electric field gradients and quadrupole couplings", "method": {"name": "r²SCAN", "program": "dft", "known_error": "In our tests on 74 crystals, 83 quadrupole couplings of various elements lay typically 10% from the measured ones, and within 25% four times in five, though small ones can be far off."}, "notes": ["The gradients are for atoms at rest. Vzz is the tensor's principal value of largest size. A coupling is the size of eQVzz/h, for the isotope's tabulated quadrupole moment Q (Stone, IAEA, INDC(NDS)-0833, 2021). A site's number counts its element's sites in the structure's order."], "caution": "Some of these results are doubtful; see the notes after them.", "structure": {"cell": {"a": 4.527, "b": 10.046, "c": 12.936}, "sites": [["Ca", "2a", 0, 0, 0], ["Ca", "4i", 0, 0, 0.3096], ["Ag", "2d", 0.5, 0, 0.5], ["Ag", "8l", 0, 0.2778, 0.1209], ["Ag", "8l", 0, 0.3634, 0.3282], ["Ga", "4h", 0, 0.2132, 0.5]], "relaxed_in": "r²SCAN", "starting_structure": "a calculated one from the Alexandria database"}, "values": {"sites": {"Ca1": {"Vzz_1e21_V_per_m2": 1.01, "asymmetry": 0.4, "isotope": "43Ca", "quadrupole_coupling_size_MHz": 0.993, "highest_NQR_line_MHz": 0.209}, "Ca2": {"Vzz_1e21_V_per_m2": -1.36, "asymmetry": 0.01, "isotope": "43Ca", "quadrupole_coupling_size_MHz": 1.34, "highest_NQR_line_MHz": 0.287}, "Ag1": {"Vzz_1e21_V_per_m2": -5.74, "asymmetry": 0.27}, "Ag2": {"Vzz_1e21_V_per_m2": 5.76, "asymmetry": 0.53}, "Ag3": {"Vzz_1e21_V_per_m2": -6.12, "asymmetry": 0.09}, "Ga": {"Vzz_1e21_V_per_m2": -4.71, "asymmetry": 0.91, "Vzz_axis": "along c", "isotope": "69Ga", "quadrupole_coupling_size_MHz": 19.5, "highest_NQR_line_MHz": 11.0}}}, "ground_state": {"method": "r²SCAN", "program": "dft", "energy_above_hull_meV_per_atom": 70, "magnetic_order": "none"}, "notes_on_the_results": {"notes": ["By Löwdin's projections, Ga's p orbital along the axis of Vzz holds 1.00 electrons, and the two across it 0.90 each on average. These counts move charge from anions to cations, so they compare only between sites with like neighbours, and to about 0.03 electron. In our tests an imbalance of under 0.2 electron followed the gradient poorly.", "At Ca1, Ca2, Ag1, Ag2 and Ag3, a coarser mesh of k-points may change the gradient by up to a quarter, or by 0.04 × 10²¹ V/m² where it is small.", "Where the asymmetry is near 1, Vzz's sign and axis say little."]}, "run_times": {"this_property": ["r²SCAN single point with electric field gradients, 2 runs (14 atoms): 23 s (288 k-points) and 26 s (675 k-points) on 16 vCPUs (Intel Xeon).", "r²SCAN single point (14 atoms, 288 k-points): 42 s on 16 vCPUs (Intel Xeon).", "Together these used 24 vCPU-minutes."]}}